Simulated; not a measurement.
{"formula": "CuHg(SeO3)2", "space_group": "P2_1/c", "property": "relaxed structure and ground state", "method": {"name": "LAK", "program": "VASP 6.6.1", "in_general": "The crystal is relaxed with density functional theory in VASP, a plane-wave PAW code, using LAK, a meta-GGA functional, with spin. DFT starts from a learned potential's guess (PET-MAD or PET-OMat) where that lies near the starting structure, and from the starting structure too where the guess goes far. A few collinear magnetic orders are tried wherever a moment survives, and the relaxation keeps the starting symmetry unless such an order lowers it. All this is at 0 K, for perfectly ordered crystals, without zero-point energy, spin–orbit coupling, a Hubbard U or long-range dispersion forces. VASP gives the energies, forces and stresses, and our own optimiser moves the atoms and the cell, with the stress corrected for the finite cutoff."}, "values": {"volume_Å3_per_atom": 15.28, "density_g_per_cm3": 5.63, "formation_energy_eV_per_atom": -0.805, "band_gap_eV": 1.97, "least_direct_gap_eV": 1.97, "magnetic_order": "antiferromagnetic", "net_spin_moment_μB_per_formula_unit": 0.0, "largest_atomic_spin_moment_μB": 0.71}, "structure": {"cell": {"a": 7.671, "b": 10.529, "c": 7.595, "beta": 94.7}, "sites": [["Cu", "4e", 0.1846, 0.0838, 0.4801], ["Hg", "4e", 0.242, 0.0548, 0.0095], ["Se", "4e", 0.0665, 0.7179, 0.7453], ["Se", "4e", 0.4493, 0.6078, 0.1889], ["O", "4e", 0.0355, 0.6194, 0.9185], ["O", "4e", 0.0454, 0.614, 0.5697], ["O", "4e", 0.1336, 0.2088, 0.2854], ["O", "4e", 0.2919, 0.0086, 0.702], ["O", "4e", 0.3684, 0.0172, 0.3415], ["O", "4e", 0.49, 0.6365, 0.4099]], "relaxed_in": "LAK", "starting_structure": "a measured one from the Crystallography Open Database", "before_relaxation": {"space_group": "P2_1/c", "cell": {"a": 7.583, "b": 10.367, "c": 7.413, "beta": 95.01}, "sites": [["Cu", "4e", 0.1831, 0.082, 0.4806], ["Hg", "4e", 0.2398, 0.055, 0.0091], ["Se", "4e", 0.0682, 0.7185, 0.7444], ["Se", "4e", 0.4515, 0.6086, 0.1905], ["O", "4e", 0.0391, 0.6163, 0.9184], ["O", "4e", 0.0493, 0.6152, 0.5646], ["O", "4e", 0.1355, 0.2121, 0.2869], ["O", "4e", 0.293, 0.0078, 0.7077], ["O", "4e", 0.3685, 0.0153, 0.3411], ["O", "4e", 0.4971, 0.6423, 0.4134]]}}, "measured": ["Measured at an unlisted temperature: a = 7.583 Å, b = 10.367 Å, c = 7.413 Å and β = 95.01° (Cao et al., Dalton Transactions, 2015; COD 7035128). The relaxed volume is 5.3% larger. In the measured cell, the relaxed fractional coordinates put every atom within 0.09 Å of its measured place."], "notes_on_the_results": {"notes": ["Relaxed CuHg(SeO₃)₂: space group P2_1/c, 40 atoms in the primitive cell, 15.28 Å³ per atom, 5.63 g/cm³", "Neighbours: Cu has 5 O (4 at 1.95 to 1.99 and 1 at 2.45 Å). Hg has 7 O at 2.27 to 2.91 Å [1 more O at 3.09 Å]. Se1 and Se2 have 3 O at 1.71 to 1.73 Å [SeO₃ trigonal pyramid]. O1 has 1 Se at 1.71 Å and 2 Cu at 1.95 and 2.45 Å. O2 has 1 Se at 1.72 Å and 2 Hg at 2.32 and 2.40 Å. O3 and O5 have 1 Se at 1.72 Å, 1 Cu at 1.96 to 1.99 Å (Se–O–Cu 120 to 121°) and 1 Hg at 2.66 to 2.83 Å. O4 has 1 Se at 1.73 Å, 1 Cu at 1.98 Å (Se–O–Cu 119°) and 1 Hg at 2.45 Å. O6 has 1 Se at 1.71 Å and 1 Hg at 2.27 Å (Se–O–Hg 107°). The shortest Hg–Se distance is 3.21 Å, Cu–Cu 3.37 Å, Cu–Hg 3.65 Å and Hg–Hg 3.88 Å.", "Formation energy: −0.805 eV per atom, from fcc Cu (space group Fm-3m), fcc Hg (space group Fm-3m, not its usual form), trigonal Se (space group P3_121) and O₂ molecules.", "Magnetism: undecided, since the lowest states are too close to rank with confidence. One has a net moment of 1.0 μB per formula unit, and the results here are for another, which is antiferromagnetic, with no net moment. Spins are opposed in all of the Cu–Cu pairs at 3.37 Å. The spins form alternating (100) layers, 2.8 to 4.8 Å apart. The moments within atomic spheres, whose radii are about 0.4 of each atom's shortest bond and so grow with it, are Cu ±0.71, O1 ±0.07, O3 ±0.07, O4 ±0.05, O5 ±0.07 μB.", "This is the lowest state found from 14 collinear starts. On the structure relaxed from parallel spins, rougher runs with fewer k-points give the states these energies in meV per Cu, by the share of Cu–Cu pairs that are opposed: this order (all at 3.37 Å, all at 5.14 Å and none at 5.16 Å), −0.2; parallel, 0; none at 3.37 Å, all at 5.14 Å and none at 5.16 Å, +0.5; all at 3.37 Å, all at 5.14 Å and all at 5.16 Å, +1.2. With the full k-points, and relaxed only where that promised a gain, this state lies 0.2 meV per Cu below parallel spins. Relaxing this order promised next to no gain, so its structure is the one to which the parallel start relaxed. The gap depends on the order: in LAK and on the same k-points, the other state, with a net moment of 1.0 μB per formula unit, has a gap that is 0.10 eV narrower. The list leaves out further states, from +3.1 up.", "Band gap (LAK): 1.97 eV, direct, at the zone-boundary point k = (0.5, 0.5, 0). The conduction bands are as low at a point near k = (0.21, 0.5, −0.16), to within 0.01 eV. Here k is in the reciprocal axes of the conventional cell."]}, "run_times": {"this_calculation": ["The learned potential PET-MAD, first guess at the structure, which DFT may not use (40 atoms): 31 s on 4 vCPUs (AMD EPYC).", "VASP, LAK single point, 18 runs (spin-polarised): from 7.4 min (40 atoms, 8 k-points, light settings) to 92 min (80 atoms, 6 k-points, light settings) on 16 vCPUs, summing to 9.0 h.", "VASP, LAK single point (40 atoms, 8 k-points, light settings): 11 min on 4 vCPUs (AMD EPYC).", "The learned potential PET-OMat, finite-difference Hessian to precondition DFT's relaxation (40 atoms): 19 s on 4 vCPUs (Intel Xeon).", "VASP, LAK relaxation (40 atoms, 8 k-points, spin-polarised, 11 steps): 2.0 h on 16 vCPUs (AMD EPYC).", "VASP, LAK single point with band energies (40 atoms, 36 k-points, bands at 113 k-points, spin-polarised): 69 min on 32 vCPUs (Intel Xeon).", "Together these used 213 vCPU-hours."]}}